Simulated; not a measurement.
{"fragment": "Ta(CH3OH)(NH)", "formula": "TaCH5NO", "face": "ε-TaN(10-11)", "about": "Part of a network of reactions for the thermal atomic layer deposition of TaN on itself. The slab was cut from the crystal at rev-vdW-DF2's lattice (a = 5.210, c = 2.913 Å), and is 9.2 Å thick, with its lowest 58% of atoms held and N outermost. In rev-vdW-DF2 it had the lowest surface energy of 12 endings with the film's own formula, of 4 low-index faces that aren't polar, each in its smallest cell. In rev-vdW-DF2's tests of this slab with Cl, CO and an adatom, a finer k-mesh than the energies' moved an energy of adsorption by up to 0.02 eV (0.7%), a wider cell (where the site was the same) by 0.006 eV (0.3%), and more held layers by 0.03 eV (1.1%), where the percentages are of those energies' mean size. Vibrations are taken on a rigid slab, so by the reduced mass the stretch of a bond to one of its N, other than H's, can be a quarter or more too low. The film is taken to be this form of the crystal, though it may grow in another, or be amorphous.", "method": "Plane-wave PAW DFT. rev-vdW-DF2 made the structures and vibrations, from starts that learned potentials proposed, and r²SCAN+rVV10, optB88-vdW and RPBE are single points on those structures. optB88-vdW is close kin to rev-vdW-DF2, so their agreement shows little, and RPBE has no dispersion, so it binds large fragments too weakly. A star marks what is adsorbed. Each fragment is alone in its cell on a clean face, where a film that grows is crowded and rough. Energies are electronic, with no zero-point energy unless they say so. The slab is Ta48N48, with its lowest 56 atoms held, in a cell of 1.12 nm² by 27.5 Å, with a dipole correction. Its k-mesh is 2×2 shifted for structures and 3×3 shifted for energies, which are extrapolated from a Gaussian smearing of 0.2 eV. Each energy had a search for lower electronic states. rev-vdW-DF2's also tested for a magnet, and the other methods have spin only where it found one. Free molecules and solids were relaxed in rev-vdW-DF2 too, in cells and meshes of their own, and each method has one cutoff for them and the slab. Atoms count as bonded within 1.22 times the sum of their covalent radii plus 0.1 Å, and hollows of different stacking aren't told apart. Wavenumbers are with the slab held still, so by the reduced mass the stretch of a bond to one of its atoms is too low, by up to about half where that atom is much the lighter.", "search": "The learned potential PET-MAD relaxed 112 starts, which were made by docking it at random sites. It then tried 64 changes to the lowest. Another learned potential relaxed 144 more starts. DFT relaxed 5 of the proposed structures.", "known_errors": ["Against 9 binding energies of H, O and small molecules on Ru, Rh and Ir, derived from measurements, the mean absolute error was 0.33 eV (29% of the mean size) in rev-vdW-DF2, 0.49 (43%) in r²SCAN+rVV10, 0.33 (29%) in optB88-vdW and 0.29 (25%) in RPBE. In rev-vdW-DF2, all of them were too strong. RPBE's error is mostly that of NH₃ and two alkanes, which it binds too weakly or not at all. In rev-vdW-DF2, 7 differences between them of over 0.2 eV (0.61 on average) were 25% off, and 100% had the right sign. So rev-vdW-DF2 missed our pass mark (0.2 eV and 25%, with differences under 50% off and 85% right in sign). Trends between faces are barely tested. No measured case had a halogen, a precursor or a large ligand, or was on Mo or a compound.", "In all 26 whole reactions that were checked against tabulated enthalpies (of metal halides, carbonyls and RuO₄), all four methods put the way from the gaseous precursor to the film too far uphill, by a mean 1.6 to 1.9 eV a molecule (47% to 57% of the mean size). Their spread doesn't show this error, and how it's shared among the steps is unknown.", "A random 75 early fragments were searched again, about three times as hard and from another seed. In rev-vdW-DF2 that found a state over 0.1 eV lower (3% of a mean formation energy) in 6 of them, by at most 0.8 eV. The larger ones among them had had about 50 to 65 starts on PET-MAD, where later ones have 112."], "first_starts_that_became_something_else_on_PET-MAD": {"Ta(CH3O)(NH)* + H*": 19, "Ta(CH3O)(NH2)*": 2, "Ta(NH)* + CH3OH*": 1}, "formation_energy_eV": {"reaction": "Ta(solid) + CH4(g) + H2O(g) + NH3(g) → Ta(CH3OH)(NH)* + 2 H2(g)", "rev-vdW-DF2": -0.72, "r²SCAN+rVV10": -0.75, "optB88-vdW": -0.94, "RPBE": 0.49, "range": "1.43 eV, 197% of their mean size (0.22 eV without RPBE)", "signs": "differ, but only by RPBE's"}, "in_rev-vdW-DF2": {"bonded": "Ta to 1 N and 4 Ta; N to 2 Ta", "bonds_to_the_slab_Å": {"Ta1–N(s)": [2.09], "Ta1–Ta(s)": [2.69, 2.87, 3.27, 3.28], "N8–Ta(s)": [2.17, 2.33]}, "own_bonds_Å": {"C2–H3": 1.1, "C2–H4": 1.1, "C2–H5": 1.1, "Ta1–O6": 2.18, "C2–O6": 1.45, "O6–H7": 1.0, "Ta1–N8": 2.01, "N8–H9": 1.03}, "bader_charge_e": -0.12, "bader_charges_e": {"Ta1": 1.04, "C2": 0.43, "H3": 0.04, "H4": 0.04, "H5": 0.03, "O6": -1.13, "H7": 0.54, "N8": -1.5, "H9": 0.38}, "work_function_eV": {"clean": 4.28, "with_it": 3.31}, "d_band_centre_of_the_bonded_atoms_when_clean_eV": 0.9, "largest_move_of_a_slab_atom_Å": 0.17, "wavenumbers_cm-1": "58 75 87 99 115 147 168 210 261 351 440 543 647 672 722 968 1049 1133 1277 1416 1430 1445 2937 3022 3042 3055 3333", "poses_and_their_eV_above_it_on_the_structures_mesh": [["Ta to 1 N and 4 Ta; N to 2 Ta", 0.0], ["Ta to 2 N and 4 Ta; N to 1 Ta", 0.43], ["Ta to 2 N and 4 Ta; N to 1 Ta", 0.44]], "structure_Å": "Ta1 0.00 0.00 1.22; C2 2.51 1.08 2.99; H3 3.35 0.71 3.60; H4 2.86 1.83 2.27; H5 1.74 1.50 3.63; O6 1.91 -0.04 2.29; H7 2.56 -0.48 1.66; N8 -1.42 1.39 0.92; H9 -2.11 1.72 1.61; Ta(s) 0.85 0.27 -1.31; Ta(s) -2.60 0.26 -0.75; Ta(s) -0.47 2.76 -0.48; Ta(s) -0.52 -2.24 -0.50; N(s) 1.24 -1.28 0.13"}, "run_times": ["a search for a fragment's poses with the learned potential PET-MAD (105 atoms): 750 s on 16 vCPUs (AMD EPYC).", "relaxations with a learned potential, and not DFT (105 atoms): 44 s on one shared H100.", "rev-vdW-DF2 relaxation of a slab, 6 runs (96 to 105 atoms): 72 to 1,905 s each on 16 vCPUs (AMD EPYC, Intel Xeon).", "rev-vdW-DF2 single point on a slab, with a search for lower electronic states, 3 runs (96 to 105 atoms): 88 to 674 s each on 16 vCPUs (AMD EPYC, Intel Xeon).", "r²SCAN+rVV10 single point on a slab, with a search for lower electronic states, 2 runs (96 to 105 atoms): 280 to 529 s each on 16 vCPUs (AMD EPYC, Intel Xeon).", "optB88-vdW single point on a slab, with a search for lower electronic states, 2 runs (96 to 105 atoms): 127 to 163 s each on 16 vCPUs (AMD EPYC, Intel Xeon).", "RPBE single point on a slab, with a search for lower electronic states, 2 runs (96 to 105 atoms): 95 to 103 s each on 16 vCPUs (AMD EPYC, Intel Xeon).", "rev-vdW-DF2 force constants of an adsorbate by finite differences in the DFT code, 2 runs (105 atoms): 957 to 1,171 s each on 16 vCPUs (AMD EPYC, Intel Xeon)."]}